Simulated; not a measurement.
{"formula": "NbSe2", "space_group": "R3m", "property": "dilute substitutional solute", "of": {"solute": "Ir"}, "method": {"name": "r²SCAN+rVV10 supercell, relaxed in a fixed cell and corrected for its strain", "program": "dft", "known_error": "In pure non-magnetic metals, plain r²SCAN missed 22 measured heats of solution by 0.13 eV on average and up to 0.5, 32 changes of volume by 0.6 Å³ and up to 3.8, with transition metals' the worst, and 18 bindings with a vacancy by 0.07 eV and up to 0.2, and all three heats at saturation were 0.3 to 0.7 eV too high; no compound was checked; no magnet was checked in this functional."}, "notes": ["One atom of Ir took the place of one of Nb or Se in a ferromagnetic supercell of 48 atoms that repeats every 10.3 Å, and the atoms were relaxed in the fixed cell. Each of three unlike sites was calculated.", "An element's sites are numbered in the order in which the structure lists them.", "The remaining notes are on the crystal's structure and ground state.", "r²SCAN+rVV10 can give a metal moments that are too large, or that the real one lacks, and can choose the wrong order."], "caution": "The crystal's structure or ground state is in some doubt; see the notes after the results.", "values": {"replaces": "Nb", "heat_of_solution_from_its_element_eV": -1.04, "chemical_potential_of_the_replaced_atom_for_that_heat_from_its_element_eV": -2.66, "heat_of_solution_at_saturation_eV": 0.11, "change_of_volume_Å3_per_solute_atom": -7.6}, "structure": {"cell": {"a": 3.473, "c": 19.38}, "sites": [["Nb", "3a", 0, 0, 0], ["Se", "3a", 0, 0, 0.2474], ["Se", "3a", 0, 0, 0.4196]], "relaxed_in": "r²SCAN+rVV10", "starting_structure": "a measured one from the Crystallography Open Database"}, "ground_state": {"method": "r²SCAN+rVV10", "program": "dft", "energy_above_hull_meV_per_atom": 0, "magnetic_order": "ferromagnetic", "kind_of_order_is_decided_in_this_method": false}, "notes_on_the_results": {"notes": ["Its heat of solution on Nb is −1.04 eV, counted from fcc Ir (space group Fm-3m), so dissolving it gives off heat. That is for the growth of the host that favours the solute most, with a chemical potential, counted from the element at 0 K, of −2.66 eV for Nb, in equilibrium with solid NbSe₃ from the Materials Project. The heat would be 2.37 eV on Se2 and 2.39 eV on Se1, in the growth that favours each. So those differences needn't be site preferences. The Ir prefers the site of Nb to that of Se2 by 3.95 eV where the host is grown poorest in Nb, and the site of Nb to that of Se2 by 2.36 eV where it is poorest in Se. At saturation the heat on Nb is 0.11 eV, with chemical potentials, counted from the elements at 0 K, of −0.30 eV for Ir and −1.80 eV for Nb, in equilibrium with solid NbIrSe₄ (structure by analogy). That heat depends on how stable solid NbIrSe₄ really is, for which only a predicted structure was used. The higher the heat at saturation, the less dissolves.", "With the Ir on Nb, relaxing moves the nearest atoms: 6 Se by 0.06 Å inwards. The Ir stays on the site, and as nearest neighbours has 6 Se at 2.54 Å. By the cell's stress and the host's bulk modulus, each atom of Ir would shrink the crystal by 7.6 Å³, or 34% of a mean atom's volume. For the fixed cell's strain, 0.01 eV has been taken off its energy there. The Ir has next to no moment. It changes the crystal's net moment by −3.90 μB.", "On Se2 the Ir would change the volume by −1.9 Å³, and has 3 Nb at 2.49 Å. On Se1 it would change the volume by −1.7 Å³, and has 3 Nb at 2.49 Å.", "No site between the atoms was calculated. Each cell was relaxed again after the Ir had been pushed 0.3 Å off its place, so that no symmetry could hold it. That gained no more than 0.02 eV. A lower form may still have been missed. Zero-point motion and the entropy of vibrations are left out.", "The remaining notes are on the crystal's structure and ground state.", "The magnetic order is undecided, since the lowest states are too close to rank with confidence.", "The gap depends on the order: in r²SCAN+rVV10 and on the same k-points, another state, with opposed spins and no net moment, has a gap of 0.26 eV."]}, "run_times": {"this_property": ["Choice of a supercell: 4 s on 16 vCPUs (AMD EPYC).", "r²SCAN+rVV10 single point (3 atoms, 2,800 k-points, spin-polarised): 36 s on 16 vCPUs (AMD EPYC).", "r²SCAN+rVV10 single point, 11 runs (spin-polarised): from 31 s (48 atoms, 3×3×3 k-mesh) to 3.6 min (48 atoms, 175 k-points) on 16 vCPUs, summing to 15 min.", "r²SCAN+rVV10 relaxation in a fixed cell, 9 runs (48 atoms, 3×3×3 k-mesh, spin-polarised): from 51 s (5 steps) to 4.7 min (7 steps) on 16 vCPUs (AMD EPYC), summing to 22 min.", "Together these used 10 vCPU-hours.", "Its runs, timed or not, include those on the perfect crystal, but not any shared ones behind its elements' energies and its competing phases."]}}